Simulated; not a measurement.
{"formula": "Co(SCN)2", "space_group": "C2/m", "property": "effective masses", "method": {"name": "r²SCAN+rVV10 without spin–orbit coupling or phonons, as the bare bands' conductivity masses, averaged over each edge's carriers at 300 K", "program": "The DFT code and BoltzTraP2 26.3.1"}, "notes": ["The layers lie in the ab plane.", "A carrier's mass is the harmonic mean over directions.", "The distance to the next band is the least at one k-point, among the states within 0.1 eV of the edge.", "The masses are averaged over magnetic domains.", "The moments are held in their order, which a real crystal may have lost at 300 K. Another order, even of nearly the same energy, can halve or double a heavy mass.", "The magnetic cell is 4 times as large as the crystal's primitive cell. That folds the bands, so the next band can be the same one, brought from another wavevector.", "The remaining notes are on the crystal's structure and ground state.", "A real form can lie above another if it is made at high pressure or temperature. DFT can also misrank two forms, as r²SCAN puts rutile above anatase, and hcp Co above bcc.", "Without a U, the gap in r²SCAN+rVV10 of a compound with moments on an open d shell can be several times too narrow.", "r²SCAN+rVV10 can choose the wrong magnetic order, or give one to a crystal that really has none."], "caution": "Some of these results are doubtful; see the notes after them.", "structure": {"cell": {"a": 10.524, "b": 3.685, "c": 6.032, "beta": 105.55}, "sites": [["Co", "2a", 0, 0, 0], ["C", "4i", 0.2373, 0, 0.7856], ["N", "4i", 0.1363, 0, 0.8309], ["S", "4i", 0.3823, 0, 0.7325]], "relaxed_in": "r²SCAN+rVV10", "starting_structure": "a measured one from the Crystallography Open Database"}, "values": {"electron_mass_mₑ": 6.1, "electron_masses_by_direction_mₑ": {"at 6° from the normal to the bc plane": 2.7, "at 6° from c": 12, "along b": 21}, "electron_mass_within_layers_mₑ": 4.9, "electron_density_of_states_mass_mₑ": 5.7, "effective_density_of_conduction_states_at_300_K_per_cm3": 3.4e+20, "distance_to_the_next_conduction_band_of_its_spin_eV": 0.11, "hole_mass_mₑ": 3.1, "hole_masses_by_direction_mₑ": {"at 3° from a": 2.0, "along b": 2.3, "at 3° from the normal to the ab plane": 28}, "hole_mass_within_layers_mₑ": 2.1, "hole_density_of_states_mass_mₑ": 3.8, "effective_density_of_valence_states_at_300_K_per_cm3": 1.8e+20, "distance_to_the_next_valence_band_of_its_spin_eV": 0.1}, "ground_state": {"method": "r²SCAN+rVV10", "program": "dft", "energy_above_hull_meV_per_atom": 366, "magnetic_order": "antiferromagnetic"}, "notes_on_the_results": {"notes": ["HSE06 puts a band edge in another valley, so the masses may differ from these.", "The gap of these bands, 0.86 eV, is well under HSE06's, 2.45, but HSE06 can overstate the gaps of such compounds, so either may be the nearer.", "The remaining notes are on the crystal's structure and ground state.", "Started from a learned potential's guess instead, DFT relaxes the crystal into another form, with space group P-1 and 15.14 Å³ per atom, which is 9 meV per atom lower.", "Another structure of this formula, in space group C2/m too, with much the same sites but 7% smaller in volume, lies 6 meV per atom below the crystal."], "on_the_method": {"known_error": "We have no test on magnets or on bands as narrow as its electrons' and holes', whose masses depend strongly on the functional, and whose real carriers often hop as small polarons."}}, "run_times": {"this_property": ["r²SCAN+rVV10 single point with band energies, 4 runs (28 atoms, 120 k-points, spin-polarised): from 80 s (bands at 71 k-points) to 4.4 min (bands at 320 k-points) on 16 vCPUs, summing to 12 min.", "BoltzTraP2, band interpolation and Boltzmann transport (28 atoms, 12 bands, 317 irreducible k-points): 6 s on 4 vCPUs (AMD EPYC).", "Together these used 3.2 vCPU-hours."]}}